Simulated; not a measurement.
{"formula": "Li3BO3", "space_group": "P2_1/c", "property": "point defect", "of": {"defect": "Si on B's site"}, "method": {"name": "HSE06 supercell at one k-point, with the atoms held where r²SCAN left them after a search in PBEsol, and corrected for its size", "program": "VASP 6.6.1, with our DFT code for the band gap and the permittivities, and pydefect 0.10.1 for the correction"}, "notes": ["Charges from +1 to −1 were calculated, in a supercell of 112 atoms whose images lie 9.5 Å apart. There, at one mean-value k-point, away from Γ, VASP relaxed nine defect structures with PBEsol, and then, with r²SCAN, the best at each charge that the defect held. A relaxation stops, often at its first step in the second functional, once it is predicted to gain under 4 meV more in the first or 8 meV in the second, and that gain is counted. One that runs out of steps may have up to 50 meV left. The size correction (after Kumagai and Oba) uses a static permittivity of 5.3 to 8.5 by axis.", "Only the nearest neighbours are listed, so longer bonds may be left out.", "The remaining notes are on the crystal's structure and ground state.", "The gap in r²SCAN is typically 20 to 30% too narrow, by our tests."], "caution": "Some of these results are doubtful; see the notes after them.", "values": {"host_band_gap_eV": 7.27, "stable_charges": [1, -1], "transition_levels": [{"charges": "+1/-1", "above_valence_band_eV": 4.9, "below_conduction_band_eV": 2.37}]}, "structure": {"cell": {"a": 3.24, "b": 9.143, "c": 8.272, "beta": 101}, "sites": [["Li", "4e", 0.0087, 0.2324, 0.4826], ["Li", "4e", 0.2239, 0.0231, 0.8879], ["Li", "4e", 0.4076, 0.5729, 0.8671], ["B", "4e", 0.302, 0.1861, 0.2458], ["O", "4e", 0.1363, 0.1736, 0.7215], ["O", "4e", 0.2725, 0.0935, 0.1118], ["O", "4e", 0.4728, 0.1375, 0.4015]], "relaxed_in": "r²SCAN", "starting_structure": "a measured one from the Crystallography Open Database"}, "ground_state": {"method": "r²SCAN", "program": "our DFT code", "energy_above_hull_meV_per_atom": 0, "magnetic_order": "none"}, "notes_on_the_results": {"notes": ["VASP then ran HSE06 on three of the defect's structures and on the perfect cell, with the atoms held. Those are the states that were stable in r²SCAN or might become so, and the hybrid hasn't tested any other charge. The valence-band top is the perfect cell's highest level, moved by r²SCAN's step from its k-point to the true top, and the gap of 7.3 eV is HSE06's by our DFT code.", "As the Fermi level rises through the gap, the defect's charge goes from +1 to −1. (+1/−1) lies 4.90 eV above the valence-band top and 2.37 eV below the conduction-band bottom. It takes more than one electron at once (negative U), and there the charge 0 lies 0.43 eV higher.", "Counting from the valence-band top, the study from r²SCAN's energies, in the same gap, has (+1/−1) at 4.89 eV.", "At a charge of +1, it has 4 O at 1.60 to 1.73 Å, where B had 3 O at 1.38 Å, and lies 0.5 Å off the site, and one O atom has moved 0.8 Å towards the defect's site. At a charge of −1, it has 3 O at 1.64 to 1.68 Å, where B had 3 O at 1.38 Å, and lies 0.6 Å off the site.", "HSE06 often makes so wide a gap too narrow, by a few tenths of an eV or, in the widest, by over 2 eV, so levels may lie further from one edge or both than is given, and one just inside the true gap may be missed."], "on_the_method": {"known_error": "Twenty donors' levels were 0.13 eV from measured ones on average, but the eight deeper than 0.1 eV were 0.3 off and the worst 1.2."}}, "run_times": {"this_property": ["Our DFT code, r²SCAN single point (28 atoms, 48 k-points): 10 s on 4 vCPUs (AMD EPYC).", "Our DFT code, HSE06 single point (28 atoms, 20 k-points): 38 s on 16 vCPUs (AMD EPYC).", "Our DFT code, r²SCAN single point with band energies (28 atoms, 108 k-points, bands at 4 k-points): 7 s on 16 vCPUs (AMD EPYC).", "Our DFT code, r²SCAN DFPT Γ-point phonons, permittivity and Born charges with their ground state (28 atoms, 48 k-points, further k-points of its own for the field's response): 37 s on 16 vCPUs (AMD EPYC).", "pydefect, finite-size charge corrections, 10 runs: 2 to 3 s each on 4 vCPUs (AMD EPYC), summing to 24 s.", "Its runs, timed or not, include those on the perfect crystal, and the semilocal search for the defect's structures."]}}